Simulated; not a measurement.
{"formula": "Ag2ZnGa", "space_group": "P4/mmm", "property": "electric field gradients and quadrupole couplings", "method": {"name": "r²SCAN", "program": "dft", "known_error": "In our tests on 74 crystals, 83 quadrupole couplings of various elements lay typically 10% from the measured ones, and within 25% four times in five, though small ones can be far off."}, "notes": ["The gradients are for atoms at rest. Vzz is the tensor's principal value of largest size. A coupling is the size of eQVzz/h, for the isotope's tabulated quadrupole moment Q (Stone, IAEA, INDC(NDS)-0833, 2021)."], "caution": "Some of these results are doubtful; see the notes after them.", "structure": {"cell": {"a": 3.232, "c": 6.205}, "sites": [["Ag", "2g", 0, 0, 0.2402], ["Zn", "1c", 0.5, 0.5, 0], ["Ga", "1d", 0.5, 0.5, 0.5]], "relaxed_in": "r²SCAN", "starting_structure": "a calculated one from the Alexandria database"}, "values": {"sites": {"Ag": {"Vzz_1e21_V_per_m2": -1.11, "asymmetry": 0.0}, "Zn": {"Vzz_1e21_V_per_m2": 1.26, "asymmetry": 0.0, "isotope": "67Zn", "quadrupole_coupling_size_MHz": 3.71, "highest_NQR_line_MHz": 1.11}, "Ga": {"Vzz_1e21_V_per_m2": -2.02, "asymmetry": 0.0, "Vzz_axis": "along c (towards a neighbouring Zn)", "isotope": "69Ga", "quadrupole_coupling_size_MHz": 8.37, "highest_NQR_line_MHz": 4.19}}}, "ground_state": {"method": "r²SCAN", "program": "dft", "energy_above_hull_meV_per_atom": 74, "magnetic_order": "none"}, "notes_on_the_results": {"notes": ["By Löwdin's projections, Ga's p orbital along the axis of Vzz holds 1.03 electrons, and the two across it 0.80 each on average. These counts move charge from anions to cations, so they compare only between sites with like neighbours, and to about 0.03 electron. In our tests such counts followed large changes of a gradient, but not always those of about 10%.", "At Ag and Zn, a coarser mesh of k-points may change the gradient by up to a quarter, or by 0.04 × 10²¹ V/m² where it is small.", "The remaining notes are on the crystal's structure and ground state.", "Another structure of this formula, one from Alexandria in space group Imm2, lies 43 meV per atom below the crystal."]}, "run_times": {"this_property": ["r²SCAN single point with electric field gradients (4 atoms, 15,552 k-points): 33 s on 16 vCPUs (Intel Xeon).", "r²SCAN single point with electric field gradients (4 atoms, 5,832 k-points): 41 s on 4 vCPUs (Intel Xeon).", "r²SCAN single point (4 atoms, 3,136 k-points): 30 s on 4 vCPUs (Intel Xeon).", "Together these used 14 vCPU-minutes."]}}